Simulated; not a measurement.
{"formula": "C6H7NO2S", "space_group": "Pc", "property": "Bader charges", "method": {"name": "r²SCAN+rVV10, with Bader's analysis of the density", "program": "our DFT code", "known_error": "In our tests on over 100 crystals, our DFT code's and VASP's mean charges of an element differed by 0.01 e in the median, and by about 0.3 e at most, in perchlorates, where our DFT code's match a calculation with all the electrons."}, "notes": ["Sites are numbered by element in the order of the structure's list, and are given only where an element's atoms differ by 0.05 e or more.", "A Bader charge is not an oxidation state: in a salt it's usually smaller, and in an alloy it also counts how the atoms share the space.", "Our own script averages the atoms' charges, and gives any maximum of the density on a bond between two like atoms of a non-metal or metalloid to those atoms.", "The remaining notes are on the crystal's structure and ground state.", "In a crystal of molecules, the gap in r²SCAN+rVV10 was typically 35 to 45% narrower than by G₀W₀ in our tests."], "caution": "The crystal's structure or ground state is in some doubt; see the notes after the results.", "values": {"mean_charges_e": {"C": -0.06, "H": 0.2, "O": -1.4, "N": -1.4, "S": 3.19}, "charges_of_unlike_sites_e": {"C1": -0.03, "C2": -0.02, "C3": -0.03, "C4": -0.02, "C5": -0.04, "C6": -0.23, "H1": 0.07, "H2": 0.08, "H3": 0.09, "H4": 0.49, "H5": 0.46, "H6": 0.09, "H7": 0.09}, "mean_basin_volumes_Å3": {"C": 11.2, "H": 5.3, "O": 17.3, "N": 16.8, "S": 5.6}}, "structure": {"cell": {"a": 8.065, "b": 4.902, "c": 8.644, "beta": 108.08}, "sites": [["C", "2a", 0, 0.0329, 0], ["C", "2a", 0.0053, 0.4161, 0.8229], ["C", "2a", 0.1729, 0.0831, 0.0884], ["C", "2a", 0.1783, 0.4634, 0.9124], ["C", "2a", 0.2614, 0.2991, 0.0449], ["C", "2a", 0.918, 0.2006, 0.8684], ["H", "2a", 0.2486, 0.3701, 0.379], ["H", "2a", 0.2391, 0.0484, 0.6898], ["H", "2a", 0.3959, 0.3391, 0.1143], ["H", "2a", 0.5999, 0.4838, 0.8774], ["H", "2a", 0.5978, 0.1863, 0.974], ["H", "2a", 0.9294, 0.1362, 0.5303], ["H", "2a", 0.9385, 0.4559, 0.2203], ["O", "2a", 0.6532, 0.275, 0.607], ["O", "2a", 0.6674, 0.152, 0.2632], ["N", "2a", 0.5797, 0.2784, 0.8643], ["S", "2a", 0.6962, 0.1388, 0.7622]], "relaxed_in": "r²SCAN+rVV10", "starting_structure": "a measured one from the Crystallography Open Database"}, "ground_state": {"method": "r²SCAN+rVV10", "program": "our DFT code", "energy_above_hull_meV_per_atom": 222, "magnetic_order": "none"}, "notes_on_the_results": {"notes": ["The remaining notes are on the crystal's structure and ground state.", "The crystal's relaxation moved far from the starting structure.", "Its volume ends 8% smaller and its cell's b ends 11% shorter than in the measured structure from which it began. The calculation leaves out thermal and zero-point expansion.", "Another structure of this formula, a measured one (COD 2018597) in space group P2_1/c, made of separate C₆H₇O₂NS molecules whose atoms are bonded differently, lies 58 meV per atom below the crystal."]}, "run_times": {"this_property": ["Our DFT code, r²SCAN+rVV10 single point with Bader charges (34 atoms, 120 k-points): 25 s on 16 vCPUs (Intel Xeon)."]}}